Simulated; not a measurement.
{"formula": "LaCrO4F", "space_group": "C2/m", "property": "elastic stiffness", "method": {"name": "r²SCAN, from the stresses under strains of about 1% with the atoms relaxed, at 0 K", "program": "dft", "known_error": "In our tests of r²SCAN on semiconductors and insulators without moments, the bulk modulus was typically 6% from the measured one (167 crystals), and the shear modulus 4%, mostly too high (57)."}, "notes": ["The constants are the independent ones, in Voigt's notation, with x along a and y in the plane of a and b.", "The remaining notes are on the crystal's structure and ground state.", "In a chromate or an alkali metal's vanadate, the gap in r²SCAN can be too wide, as four were by 15 to 23% in our tests."], "caution": "Some of these results are doubtful; see the notes after them.", "structure": {"cell": {"a": 9.656, "b": 7.538, "c": 6.864, "beta": 105.72}, "sites": [["La", "4i", 0.2074, 0, 0.1159], ["Cr", "4i", 0.3517, 0, 0.7281], ["O", "4i", 0.2624, 0, 0.4926], ["O", "4i", 0.4778, 0, 0.2511], ["O", "8j", 0.1924, 0.3269, 0.1502], ["F", "4i", 0.0183, 0, 0.8203]], "relaxed_in": "r²SCAN", "starting_structure": "a calculated one from the Alexandria database"}, "values": {"bulk_modulus_GPa": null, "shear_modulus_GPa": null, "young_modulus_GPa": null, "poisson_ratio": null, "elastically_stable": null, "elastic_constants_GPa": {"C11": 83.9, "C12": 22.7, "C13": 43.7, "C22": 142, "C23": 25.9, "C33": 108, "C44": 6.3, "C55": 23.0, "C66": -0.1, "C15": 8.4, "C25": -3.4, "C35": 2.2, "C46": 1.2}, "density_g_per_cm3": 3.78}, "ground_state": {"method": "r²SCAN", "program": "dft", "energy_above_hull_meV_per_atom": 11, "magnetic_order": "none"}, "notes_on_the_results": {"notes": ["No moduli are given, since a strain in the proportions ε₄ = −0.2, ε₆ = 1 costs too little to tell whether the crystal is mechanically stable."]}, "run_times": {"this_property": ["r²SCAN relaxation in a fixed cell for the elastic constants, 9 runs (14 atoms, 84 k-points): from 12 s (4 steps) to 30 s (8 steps) on 16 vCPUs (AMD EPYC), summing to 2.7 min."]}}